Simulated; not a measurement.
{"formula": "BaZn(BO3)F", "space_group": "P-6", "property": "point defect", "of": {"defect": "La on Ba's site"}, "method": {"name": "HSE06 supercell at one k-point, with the atoms held where r²SCAN left them after a search in PBEsol, and corrected for its size", "program": "VASP 6.6.1, with our DFT code for the band gap and the permittivities, and pydefect 0.10.1 for the correction"}, "notes": ["Charges from +1 to −1 were calculated, in a supercell of 56 atoms whose images lie 10.0 Å apart. There, at one mean-value k-point, away from Γ, VASP relaxed eleven defect structures with PBEsol, and then, with r²SCAN, the best at each charge that the defect held. A relaxation stops, often at its first step in the second functional, once it is predicted to gain under 4 meV more in the first or 8 meV in the second, and that gain is counted. One that runs out of steps may have up to 50 meV left. The size correction (after Kumagai and Oba) uses a static permittivity of 8.9 to 11.7 by axis.", "Only the nearest neighbours are listed, so longer bonds may be left out.", "The remaining notes are on the crystal's structure and ground state.", "The gap in r²SCAN is typically 20 to 30% too narrow, by our tests."], "caution": "Some of these results are doubtful; see the notes after them.", "structure": {"cell": {"a": 5.062, "c": 4.294}, "sites": [["Ba", "1a", 0, 0, 0], ["Zn", "1d", "1/3", "2/3", 0.5], ["B", "1f", "2/3", "1/3", 0.5], ["O", "3k", 0.3837, 0.074, 0.5], ["F", "1c", "1/3", "2/3", 0]], "relaxed_in": "r²SCAN", "starting_structure": "a measured one from the Crystallography Open Database"}, "values": {"host_band_gap_eV": 5.47, "stable_charges": null, "transition_levels": [{"charges": "+1/0", "above_valence_band_eV": null, "below_conduction_band_eV": null}]}, "ground_state": {"method": "r²SCAN", "program": "our DFT code", "energy_above_hull_meV_per_atom": 8, "magnetic_order": "none"}, "notes_on_the_results": {"notes": ["VASP then ran HSE06 on two of the defect's structures and on the perfect cell, with the atoms held. Those are the states that were stable in r²SCAN or might become so, with any other spin that lay lowest in PBEsol but that neither of the two could hold, and the hybrid hasn't tested any other charge. The valence-band top is the perfect cell's highest level, moved by r²SCAN's step from its k-point to the true top, and the gap of 5.5 eV is HSE06's by our DFT code.", "The study in r²SCAN has these doubts. At a charge of 0 the electron settles on La, whose empty 4f levels r²SCAN puts too low, so that charge's energy and levels aren't settled. The hybrid ran only on its structures, so a level beside a charge of 0 isn't settled here either.", "As the Fermi level rises through the gap, the defect's charge seems to go from +1 to 0. (+1/0) isn't settled: at a charge of 0, the study in r²SCAN, with self-interaction taken out, traps its electron, and the hybrid binds it less than that study does, and by under 0.6 eV if at all, on a structure from that study. It isn't known whether the defect can turn negative.", "Counting from the valence-band top, the study from r²SCAN's energies, in the same gap, has (+1/0) at 4.21 eV. That study's energy at a charge of 0 isn't plain r²SCAN's, whose self-interaction tends to spread a carrier. The trapped electron's energy is taken from its orbital, as calculated in the same structure without that carrier. Not all of that study's levels are settled.", "At a charge of +1, it has 3 F at 2.48 to 2.53 Å and 6 O at 2.58 to 2.67 Å, where Ba had 6 O at 2.79 Å and 3 F at 2.92 Å.", "With self-interaction taken out, the study in r²SCAN traps an electron 1.26 eV from the conduction-band bottom, at a charge of 0. Methods can differ by half an eV or more on such a carrier, even on one structure.", "Where La has a partly filled d or f shell, its levels are less sure, since its structures and spins come from semilocal functionals, and a hybrid too can misplace such a shell. At a charge of −1 the extra electrons spread widely from each of the search's usual starting structures that settled in PBEsol, whose conduction band lies too low. So four distorted starting structures were relaxed again at a k-point where that band lies 0.88 eV higher. The lowest structure that kept those electrons localised was relaxed in r²SCAN at the usual k-point, and kept them there too.", "These further numbers aren't settled. A state at a charge of 0 isn't counted, since a carrier is bound less than in r²SCAN with its self-interaction taken out. If it is counted, then by HSE06's own states, at +1 and 0, (+1/0) lies 0.67 eV inside the conduction band.", "No starting structure put a second electron into the first one's distortion, so a state with two may lie lower than any here, which would deepen its level or add one.", "HSE06 often makes so wide a gap too narrow, by a few tenths of an eV or, in the widest, by over 2 eV, so levels may lie further from one edge or both than is given, and one just inside the true gap may be missed."], "on_the_method": {"known_error": "Twenty donors' levels were 0.13 eV from measured ones on average, but the eight deeper than 0.1 eV were 0.3 off and the worst 1.2."}}, "run_times": {"this_property": ["Our DFT code, r²SCAN single point (7 atoms, 150 k-points): 5 s on 4 vCPUs (Intel Xeon 6975P-C).", "Our DFT code, HSE06 single point with band energies (7 atoms, 80 k-points, bands at 3 k-points): 20 s on 16 vCPUs (AMD EPYC).", "Our DFT code, r²SCAN single point with band energies (7 atoms, 252 k-points, bands at 4 k-points): 7 s on 4 vCPUs (AMD EPYC).", "Our DFT code, r²SCAN DFPT Γ-point phonons, permittivity and Born charges with their ground state (7 atoms, 150 k-points, further k-points of its own for the field's response): 10 s on 16 vCPUs (AMD EPYC).", "pydefect, finite-size charge corrections, 15 runs: 2 to 4 s each on 4 vCPUs, summing to 40 s.", "Its runs, timed or not, include those on the perfect crystal, and the semilocal search for the defect's structures."]}}